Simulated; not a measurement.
{"formula": "HfMnSi", "space_group": "P4/nmm", "property": "plasma frequency and Fermi velocity", "method": {"name": "r²SCAN", "program": "The DFT code and BoltzTraP2 26.3.1", "known_error": "In our tests on 28 metals, its plasma frequencies missed the measured ones by 13% in the median and were mostly too high, most of all in the magnets Fe and FeSn, at 1.7 and 2.6 times the measured."}, "notes": ["BoltzTraP2 interpolated the bands from 728 irreducible k-points. The sums over the Fermi surface are at 300 K, without spin–orbit coupling. The plasma frequency is Drude's, unscreened. All electrons are taken to have one mean free path λ, which isn't calculated. Correlations that make electrons heavier are left out.", "These are the figures of the magnetic order that is given, and can change much with that order.", "The remaining notes are on the crystal's structure and ground state.", "r²SCAN can give a metal moments that are too large, or that the real one lacks, and can choose the wrong order."], "caution": "The crystal's structure or ground state is in some doubt; see the notes after the results.", "values": {"plasma_frequency_eV": 2.99, "rms_fermi_velocity_1e5_m_per_s": 3.21, "resistivity_times_mean_free_path_1e-16_ohm_m2": 18.8, "lowest_plasma_frequency_eV": 1.85, "highest_plasma_frequency_eV": 3.42, "resistivity_times_mean_free_path_along_best_axis_1e-16_ohm_m2": 14.6, "resistivity_times_mean_free_path_along_worst_axis_1e-16_ohm_m2": 43.3}, "structure": {"origin_choice": 2, "cell": {"a": 3.701, "c": 6.762}, "sites": [["Hf", "2c", 0.25, 0.25, 0.3468], ["Mn", "2a", 0.75, 0.25, 0], ["Si", "2c", 0.25, 0.25, 0.7605]], "relaxed_in": "r²SCAN", "starting_structure": "a calculated one from the Alexandria database"}, "ground_state": {"method": "r²SCAN", "program": "dft", "energy_above_hull_meV_per_atom": 40, "magnetic_order": "antiferromagnetic"}, "notes_on_the_results": {"notes": ["The plasma frequency is 3.42 eV in the ab plane and 1.85 along c, with a root mean square of 2.99. On their own k-mesh, these sums have 0.51 states per eV and atom at the Fermi level.", "The resistivity times λ is 14.6 × 10⁻¹⁶ Ω m² in the ab plane and 43.3 along c, with a harmonic mean of 18.8.", "The remaining notes are on the crystal's structure and ground state.", "The crystal lies 40 meV per atom above another structure of this formula, one from the Materials Project in space group Pnma."]}, "run_times": {"this_property": ["r²SCAN single point with band energies, 8 runs (12 atoms, 484 k-points, spin-polarised): from 12 s (bands at 300 k-points) to 62 s (bands at 320 k-points) on 16 vCPUs, summing to 3.7 min.", "BoltzTraP2, band interpolation and Boltzmann transport, 4 runs (12 atoms, 16 bands): from 3 s (128 irreducible k-points) to 8 s (728 irreducible k-points) on 4 vCPUs (AMD EPYC), summing to 19 s.", "Together these used 60 vCPU-minutes."]}}